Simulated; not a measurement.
{"formula": "Ba2MgAg6Zn", "space_group": "C2/m", "property": "Bader charges", "method": {"name": "r²SCAN, with Bader's analysis of the density", "program": "our DFT code", "known_error": "In our tests on over 100 crystals, our DFT code's and VASP's mean charges of an element differed by 0.01 e in the median, and by about 0.3 e at most, in perchlorates, where our DFT code's match a calculation with all the electrons."}, "notes": ["Sites are numbered by element in the order of the structure's list, and are given only where an element's atoms differ by 0.05 e or more.", "A Bader charge is not an oxidation state: in a salt it's usually smaller, and in an alloy it also counts how the atoms share the space.", "Our own script averages the atoms' charges, and gives any maximum of the density on a bond between two like atoms of a non-metal or metalloid to those atoms.", "Electrons between the atoms, as in an electride, count as an atom's unless the density has a maximum there."], "structure": {"cell": {"a": 13.05, "b": 5.947, "c": 8.817, "beta": 130.34}, "sites": [["Ba", "4i", 0.247, 0, 0.8065], ["Mg", "2a", 0, 0, 0], ["Ag", "4i", 0.2513, 0, 0.389], ["Ag", "8j", 0.0335, 0.2524, 0.2891], ["Zn", "2d", 0, 0.5, 0.5]], "relaxed_in": "r²SCAN", "starting_structure": "a calculated one from the Alexandria database"}, "values": {"mean_charges_e": {"Ba": 1.31, "Mg": 1.36, "Ag": -0.67, "Zn": 0.04}, "charges_of_unlike_sites_e": {"Ag1": -0.59, "Ag2": -0.71}, "mean_basin_volumes_Å3": {"Ba": 30.6, "Mg": 9.2, "Ag": 28.5, "Zn": 19.5}}, "ground_state": {"method": "r²SCAN", "program": "our DFT code", "energy_above_hull_meV_per_atom": 97, "magnetic_order": "none"}, "run_times": {"this_property": ["Our DFT code, r²SCAN single point with Bader charges (10 atoms, 360 k-points): 27 s on 16 vCPUs (Intel Xeon)."]}}